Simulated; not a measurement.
{"formula": "Sn(SO4)2", "space_group": "P2_1/c", "property": "spin–orbit splittings at the band edges", "method": {"name": "r²SCAN with spin–orbit coupling", "program": "dft", "known_error": "In our tests on 11 semiconductors with no atom heavier than tellurium, r²SCAN's split-off energies were typically 5% under the measured ones (in Carrier and Wei, arXiv:cond-mat/0403409), while its gaps are usually too narrow, and its spin splittings have had only one test against measurement (Sakano et al., arXiv:1205.3005)."}, "notes": ["The bands, and so the gap, were made self-consistent with spin–orbit coupling, with no atom moved.", "The crystal has an inversion, which with time reversal keeps every level twofold, so no band's spins are split.", "Coordinates of k are in the reciprocal axes of the conventional cell.", "The remaining notes are on the crystal's structure and ground state.", "The gap in r²SCAN is typically 20 to 30% too narrow, by our tests."], "values": {"r²SCAN_gap_without_the_coupling_eV": 3.74, "r²SCAN_gap_with_the_coupling_eV": 3.75, "valence_top_at": "near k = (0.5, 0.33, 0)", "conduction_bottom_at": "Γ", "valence_spin_splitting_meV": 0, "valence_spin_splitting_coefficient_α_eV_Å": 0, "conduction_spin_splitting_meV": 0, "conduction_spin_splitting_coefficient_α_eV_Å": 0}, "structure": {"cell": {"a": 5.067, "b": 10.72, "c": 10.722, "beta": 92.04}, "sites": [["Sn", "2a", 0, 0, 0], ["Sn", "2d", 0.5, 0, 0.5], ["S", "4e", 0.0117, 0.1883, 0.4685], ["S", "4e", 0.4847, 0.0398, 0.8031], ["O", "4e", 0.0023, 0.6772, 0.163], ["O", "4e", 0.0626, 0.6867, 0.4813], ["O", "4e", 0.1665, 0.6007, 0.9633], ["O", "4e", 0.204, 0.0237, 0.8422], ["O", "4e", 0.2839, 0.161, 0.5245], ["O", "4e", 0.3442, 0.0305, 0.103], ["O", "4e", 0.4442, 0.6668, 0.7107], ["O", "4e", 0.4972, 0.5365, 0.1864]], "relaxed_in": "r²SCAN", "starting_structure": "a calculated one from the Open Quantum Materials Database"}, "ground_state": {"method": "r²SCAN", "program": "dft", "energy_above_hull_meV_per_atom": 0, "magnetic_order": "none"}, "notes_on_the_results": {"notes": ["Without the coupling, neither edge is a threefold level that lies clear of the other bands, so no split-off energy is given."]}, "run_times": {"this_property": ["r²SCAN+SOC single point with band energies (44 atoms, 20 k-points, with a search for the band edges over many further k-points): 45 s on 16 vCPUs (AMD EPYC)."]}}